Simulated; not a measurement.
{"formula": "CoCN2", "space_group": "P6_3/mmc", "property": "lattice thermal conductivity", "of": {"temperature_K": 600}, "method": {"name": "the phonons' Boltzmann equation with three-phonon, four-phonon and isotope scattering but none by spins, and wave-like tunnelling between branches, on forces from r²SCAN", "program": "The DFT code, phono3py 4.13 and FourPhonon 1.3, with our own scripts for the force constants", "known_error": "Our test against measurement left out runs that failed such a check."}, "notes": ["The crystal is taken as perfectly ordered, and any mixing of its elements on one kind of site, as in a solid solution, would usually lower the conductivity, and greatly if their masses differ widely.", "The forces are those of the antiferromagnetic state that was calculated, at 0 K. Heat that the spins carry is left out, and so is their scattering of phonons. That scattering would lower the lattice's part, above all where the spins are disordered. In our test at 300 K, MnF₂, MnO and MnTe, and NiO and Fe₂O₃ with a U, came out at 0.7 to 1.4 times their measured conductivities, but Cr₂O₃ at 3.4 times.", "Wavevectors q are in the reciprocal axes of the conventional cell.", "The remaining notes are on the crystal's structure and ground state.", "r²SCAN can choose the wrong magnetic order, or give one to a crystal that really has none.", "r²SCAN puts the magnetic metals Cr, Fe and Co too low in energy beside many of their compounds, so this crystal's energy above the hull may be too high."], "caution": "Some of these results are doubtful; see the notes after them.", "values": {}, "structure": {"cell": {"a": 3.171, "c": 9.345}, "sites": [["Co", "2a", 0, 0, 0], ["C", "2c", "1/3", "2/3", 0.25], ["N", "4f", "1/3", "2/3", 0.1187]], "relaxed_in": "r²SCAN", "starting_structure": "a calculated one from the Materials Project"}, "ground_state": {"method": "r²SCAN", "program": "dft", "energy_above_hull_meV_per_atom": 109, "magnetic_order": "antiferromagnetic"}, "notes_on_the_results": {"notes": ["The conductivity isn't settled, since the fitted force constants miss the harmonic forces by 20.5%, where the limit is 5%. That is a failure of the fit, which in a magnet or a metal can come of the electrons changing their state as the atoms move.", "Its phonons' widths are on average 8.4% of their frequencies, where we trust this perturbation theory only up to 8%. The solution itself came to 5.01 W/(m K), as a mean over directions. That and the figures below may be far off, and count as no values. In our tests, crystals that were too anharmonic mostly came out at 0.4 to 0.9 times their measured conductivities, but CuI at 4 times. The force constants were fitted to the forces in 78 randomly displaced supercells, with Born charges found by perturbation theory with PBEsol+U, on the crystal as relaxed in that, with a U of 3.32 eV on Co.", "By direction, the solution came to 4.09 W/(m K) in the plane of a and b, and 6.85 along c.", "The heat capacity is 3.41 MJ/(m³ K). In displacements as large as classical thermal motion's, the cubic forces are 23% of the harmonic ones. The strongest bonds set that figure, which says little of a loosely held atom. Over all the modes, most of which carry little heat, the phonons' widths are on average 8.4% of their frequencies. Four-phonon collisions make 22% of the scattering of those that carry the heat.", "Half of the heat is carried by phonons below 89 cm⁻¹, and nine tenths below 228, in a spectrum that reaches 2122 and whose widest gap runs from 1313 to 1992. Half is carried by free paths of over 8.7 nm, in modes that hold 1.6% of the heat capacity. Half is carried by phonons that are faster than 3.2 km/s, and half by those that live longer than 2.1 ps. These medians follow whichever modes still carry the heat, so more scattering can raise them.", "By frequency, in steps of 50 cm⁻¹ from zero, the shares of the heat are 19, 37, 22, 10, 4 and 4%, with 4% above 300. By branch, counted from the lowest at each wavevector, the first 6 carry 18, 22, 12, 8, 25 and 3%, and the other 18 together 11%.", "These are the 8 modes with the largest shares of the heat on this mesh of 1,445 wavevectors, each with its number of equivalent wavevectors, its frequency, speed and lifetime, and their joint share: branch 5 at q = (1/17, 0, 1/5), ×12, 77 cm⁻¹, 9.1 km/s, 6.4 ps, 8.5%; branch 3 at q = (1/17, 0, 0), ×6, 43 cm⁻¹, 5.9 km/s, 11 ps, 3.5%; branch 5 at q = (0, 0, 1/5), ×2, 73 cm⁻¹, 9.9 km/s, 9.5 ps, 3.1%; branch 2 at q = (1/17, 0, 1/5), ×12, 41 cm⁻¹, 4.6 km/s, 8.7 ps, 2.9%; branch 2 at q = (2/17, 1/17, 1/5), ×24, 73 cm⁻¹, 5.1 km/s, 4.2 ps, 2.5%; branch 1 at q = (1/17, 0, 0), ×6, 16 cm⁻¹, 2.4 km/s, 47 ps, 2.3%; branch 5 at q = (1/17, 1/17, 1/5), ×12, 89 cm⁻¹, 6.9 km/s, 3.4 ps, 2.1%; branch 2 at q = (1/17, 1/17, 1/5), ×12, 60 cm⁻¹, 4.2 km/s, 7.6 ps, 1.7%. The modes nearest Γ also stand for the longer waves that the mesh misses, so their shares, and those of the lowest frequencies, depend on the mesh. The four-phonon rates are sampled at random, so the lifetime and share of a mode that is scattered mostly that way can be far off.", "It would be 34% higher without four-phonon scattering, the same with one isotope of each element, and the same by relaxation times, which treat every collision as resisting the flow. Tunnelling between modes gives 17% of it, or 0.83 W/(m K), which is left out of the shares of the heat above. Our own correction for the longest sound waves, which phono3py's mesh samples poorly, gives 9% of the conductivity. In grains of 100 nm, whose walls scatter every phonon, it is 4.28 W/(m K), or 85% as much. That includes 0.83 W/(m K) of tunnelling, which was calculated again with the walls' scattering added to the modes' widths. Of the heat in those grains, tunnelling aside, half is carried below 103 cm⁻¹ and nine tenths below 248, and the lowest three branches carry 51%. With tunnelling, the conductivity within such a grain is 3.56 W/(m K) along a, 3.56 along b and 5.72 along c. Tunnelling isn't calculated again for the mean values without four-phonon scattering and with one isotope of each element, but is held at 0.83 W/(m K).", "By the fitted force constants, the lowest optical mode at Γ is 59 cm⁻¹, moving the atoms mostly perpendicular to c, with 71% of its kinetic energy on Co and 29% on N; and the lowest mode of the waves that double the cell, at A, is 38 cm⁻¹, moving the atoms mostly perpendicular to c, with 64% of its kinetic energy on Co and 29% on N. Under 40 cm⁻¹ the fit can be off by tens of cm⁻¹, and can hide a weak instability. A mode can be low because its atoms are heavy, so these shares needn't show which atom is held most loosely.", "At 600 K its phonons are strongly damped. Heat then also shifts their frequencies, which is left out, and can change the value by a third or more.", "A separate calculation of its harmonic spectrum, by frozen waves, found no imaginary mode at its own wavevectors.", "The remaining notes are on the crystal's structure and ground state.", "Without a U, the gap in r²SCAN of a compound with moments on an open d shell can be several times too narrow."]}, "run_times": {"this_property": ["Drawing of randomly displaced supercells: 1 s on 4 vCPUs (AMD EPYC).", "r²SCAN single point, 66 runs (spin-polarised): from 20 s (40 atoms, 12 k-points) to 3.3 min (40 atoms, 45 k-points) on 16 vCPUs, summing to 44 min.", "r²SCAN single point, 16 runs (24 atoms, spin-polarised): from 30 s (18 k-points) to 76 s (24 k-points) on 4 vCPUs (AMD EPYC), summing to 13 min.", "PBEsol+U single point, 6 runs (8 atoms, spin-polarised): from 7 s (60 k-points, light settings) to 14 s (128 k-points) on 4 vCPUs (AMD EPYC), summing to 59 s.", "PBEsol+U search for the lowest filling of the orbitals, 3 runs (8 atoms, spin-polarised, light settings): from 6 s (30 k-points) to 32 s (50 k-points) on 4 vCPUs (AMD EPYC), summing to 46 s.", "PBEsol+U relaxation (8 atoms, 147 k-points, spin-polarised, 7 steps): 30 s on 4 vCPUs (AMD EPYC).", "PBEsol+U relaxation, 3 runs (8 atoms, spin-polarised): from 11 s (128 k-points, 6 steps) to 14 s (480 k-points, 2 steps) on 16 vCPUs (AMD EPYC), summing to 39 s.", "PBEsol+U single point with band energies, 2 runs (8 atoms, 480 k-points, spin-polarised): 10 s (bands at 52 k-points) and 16 s (bands at 394 k-points) on 16 vCPUs (AMD EPYC).", "PBEsol+U DFPT permittivity and Born charges with their ground state (8 atoms, 192 k-points, further k-points of its own for the field's response, spin-polarised): 86 s on 16 vCPUs (Intel Xeon).", "phono3py and FourPhonon, phonon Boltzmann transport with three-phonon scattering and randomly sampled four-phonon processes, after a fit of force constants to given forces (8 atoms, 1,445 three-phonon q-points): 6.8 min on 16 vCPUs (AMD EPYC).", "Together these used 15 vCPU-hours."]}}